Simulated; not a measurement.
{"formula": "C16H6O10V2", "space_group": "I4_122", "property": "infrared spectrum", "method": {"name": "r²SCAN+U+rVV10 (U = 1 eV on V), from the harmonic vibrations at Γ and the Born charges, with those charges from Berry phases, and with the electronic permittivity in HSE06", "program": "dft", "known_error": "In our tests of r²SCAN on 200 measured infrared and Raman lines of 41 crystals, half of the frequencies were within 1.6% and nine in ten within 7%, soft ones worst, but no intensity was compared with a measurement; none of those tests was on a magnet or was in r²SCAN+U+rVV10."}, "notes": ["By symmetry, the optical modes are 23A1 + 24B1 + 24B2, seen in Raman spectra alone; 24A2, seen in infrared spectra alone; and 53E, seen in both Raman and infrared spectra.", "Only a few kinds of bond are examined in naming a mode's motion, so it may also stretch others.", "The lines are at their harmonic, transverse frequencies, and a negative one is imaginary. Stability away from Γ wasn't calculated. Intensities are areas, averaged over directions and for a mole of the formula as it's written. A relative one has the largest as 100, and is null where symmetry forbids the line. Brackets give the direction of the field that is absorbed. Only the main shares of the kinetic energy are given.", "Harmonic stretches of bonds to H lie several per cent above the real ones.", "The remaining notes are on the crystal's structure and ground state.", "Without a U, the gap in r²SCAN+rVV10 of a compound with moments on an open d shell can be several times too narrow.", "r²SCAN+rVV10 can choose the wrong magnetic order, or give one to a crystal that really has none."], "caution": "Some of these results are doubtful; see the notes after them.", "structure": {"cell": {"a": 15.008, "c": 11.866}, "sites": [["V", "8e", 0.1983, 0.8017, 0], ["H", "8c", 0, 0, 0.1098], ["H", "16g", 0.0707, 0.6245, 0.8288], ["C", "8c", 0, 0, 0.201], ["C", "8c", 0, 0, 0.4381], ["C", "16g", 0.0402, 0.5689, 0.8721], ["C", "16g", 0.0422, 0.5677, 0.9893], ["C", "16g", 0.0924, 0.6391, 0.0481], ["O", "8f", 0.7594, 0.25, 0.125], ["O", "16g", 0.1044, 0.711, -0.0062], ["O", "16g", 0.12, 0.6232, 0.146]], "relaxed_in": "r²SCAN+rVV10", "starting_structure": "a measured one from the Crystallography Open Database"}, "values": {"infrared_active_lines": 77, "strongest_line_cm-1": null, "as_calculated_for_the_unstable_structure": {"strongest_line_cm-1": null, "its_intensity_km_per_mol": null, "total_intensity_km_per_mol": 48946, "highest_polar_longitudinal_frequency_cm-1": 3206, "lines": [{"frequency_cm-1": -819, "symmetry": "A2 (∥ c)", "relative_intensity": 100, "raman_active": false, "kinetic_energy": "O 74%, V 25%", "motion": "stretches V–O"}, {"frequency_cm-1": 57, "symmetry": "E (⊥ c)", "relative_intensity": 0, "raman_active": true, "kinetic_energy": "C 79%"}, {"frequency_cm-1": 67, "symmetry": "E (⊥ c)", "relative_intensity": 0, "raman_active": true, "kinetic_energy": "C 61%, O 34%"}, {"frequency_cm-1": 76, "symmetry": "A2 (∥ c)", "relative_intensity": 0, "raman_active": false, "kinetic_energy": "O 60%, C 36%", "motion": "turns C₁₆H₆O₈ groups"}, {"frequency_cm-1": 104, "symmetry": "B1", "relative_intensity": null, "raman_active": true, "kinetic_energy": "C 59%, O 34%", "motion": "shifts C₁₆H₆O₈ groups"}, {"frequency_cm-1": 105, "symmetry": "A1", "relative_intensity": null, "raman_active": true, "kinetic_energy": "O 64%, C 27%", "motion": "bends C₁₆H₆O₈ groups"}, {"frequency_cm-1": 119, "symmetry": "E (⊥ c)", "relative_intensity": 0, "raman_active": true, "kinetic_energy": "O 68%, C 27%", "motion": "bends C₁₆H₆O₈ groups"}, {"frequency_cm-1": 129, "symmetry": "B2", "relative_intensity": null, "raman_active": true, "kinetic_energy": "O 58%, V 31%", "motion": "bends C₁₆H₆O₈ groups"}, {"frequency_cm-1": 134, "symmetry": "B2", "relative_intensity": null, "raman_active": true, "kinetic_energy": "O 56%, C 37%", "motion": "bends C₁₆H₆O₈ groups"}, {"frequency_cm-1": 139, "symmetry": "B1", "relative_intensity": null, "raman_active": true, "kinetic_energy": "O 67%, C 29%", "motion": "bends C₁₆H₆O₈ groups"}, {"frequency_cm-1": 143, "symmetry": "E (⊥ c)", "relative_intensity": 0, "raman_active": true, "kinetic_energy": "C 52%, O 30%", "motion": "bends C₁₆H₆O₈ groups"}, {"frequency_cm-1": 147, "symmetry": "B1", "relative_intensity": null, "raman_active": true, "kinetic_energy": "O 63%, C 24%"}, {"frequency_cm-1": 147, "symmetry": "A2 (∥ c)", "relative_intensity": 0, "raman_active": false, "kinetic_energy": "O 60%, V 29%"}, {"frequency_cm-1": 156, "symmetry": "E (⊥ c)", "relative_intensity": 0, "raman_active": true, "kinetic_energy": "O 52%, C 29%, V 16%", "motion": "bends C₁₆H₆O₈ groups"}, {"frequency_cm-1": 162, "symmetry": "A1", "relative_intensity": null, "raman_active": true, "kinetic_energy": "O 69%, C 25%", "motion": "bends C₁₆H₆O₈ groups"}, {"frequency_cm-1": 172, "symmetry": "B1", "relative_intensity": null, "raman_active": true, "kinetic_energy": "C 40%, O 28%, V 25%", "motion": "bends C₁₆H₆O₈ groups"}, {"frequency_cm-1": 177, "symmetry": "E (⊥ c)", "relative_intensity": 0, "raman_active": true, "kinetic_energy": "O 57%, C 41%", "motion": "bends C₁₆H₆O₈ groups"}, {"frequency_cm-1": 192, "symmetry": "A2 (∥ c)", "relative_intensity": 0, "raman_active": false, "kinetic_energy": "O 45%, C 43%", "motion": "bends C₁₆H₆O₈ groups"}, {"frequency_cm-1": 198, "symmetry": "A2 (∥ c)", "relative_intensity": 0, "raman_active": false, "kinetic_energy": "C 38%, V 35%, O 25%"}, {"frequency_cm-1": 206, "symmetry": "E (⊥ c)", "relative_intensity": 0, "raman_active": true, "kinetic_energy": "C 53%, O 39%", "motion": "bends C₁₆H₆O₈ groups"}, {"frequency_cm-1": 216, "symmetry": "E (⊥ c)", "relative_intensity": 0, "raman_active": true, "kinetic_energy": "O 64%, C 27%"}, {"frequency_cm-1": 221, "symmetry": "B2", "relative_intensity": null, "raman_active": true, "kinetic_energy": "C 49%, O 38%", "motion": "bends C₁₆H₆O₈ groups"}, {"frequency_cm-1": 224, "symmetry": "A1", "relative_intensity": null, "raman_active": true, "kinetic_energy": "V 35%, C 32%, O 28%"}, {"frequency_cm-1": 227, "symmetry": "E (⊥ c)", "relative_intensity": 0, "raman_active": true, "kinetic_energy": "O 50%, C 37%", "motion": "bends C₁₆H₆O₈ groups"}, {"frequency_cm-1": 237, "symmetry": "E (⊥ c)", "relative_intensity": 0, "raman_active": true, "kinetic_energy": "O 33%, C 31%, V 31%", "motion": "bends C₁₆H₆O₈ groups"}, {"frequency_cm-1": 254, "symmetry": "A2 (∥ c)", "relative_intensity": 0, "raman_active": false, "kinetic_energy": "O 67%, C 24%", "motion": "bends C₁₆H₆O₈ groups"}, {"frequency_cm-1": 258, "symmetry": "B2", "relative_intensity": null, "raman_active": true, "kinetic_energy": "O 78%", "motion": "bends C₁₆H₆O₈ groups"}, {"frequency_cm-1": 258, "symmetry": "A1", "relative_intensity": null, "raman_active": true, "kinetic_energy": "O 59%, C 32%", "motion": "bends C₁₆H₆O₈ groups"}, {"frequency_cm-1": 263, "symmetry": "B1", "relative_intensity": null, "raman_active": true, "kinetic_energy": "O 68%, C 27%", "motion": "bends C₁₆H₆O₈ groups"}, {"frequency_cm-1": 266, "symmetry": "E (⊥ c)", "relative_intensity": 0, "raman_active": true, "kinetic_energy": "C 48%, O 37%", "motion": "bends C₁₆H₆O₈ groups"}, {"frequency_cm-1": 276, "symmetry": "B1", "relative_intensity": null, "raman_active": true, "kinetic_energy": "O 47%, C 28%, V 20%"}, {"frequency_cm-1": 285, "symmetry": "E (⊥ c)", "relative_intensity": 0, "raman_active": true, "kinetic_energy": "O 59%, C 26%"}, {"frequency_cm-1": 286, "symmetry": "A1", "relative_intensity": null, "raman_active": true, "kinetic_energy": "O 76%, C 19%", "motion": "bends C₁₆H₆O₈ groups"}, {"frequency_cm-1": 288, "symmetry": "B2", "relative_intensity": null, "raman_active": true, "kinetic_energy": "O 68%, C 25%", "motion": "bends C₁₆H₆O₈ groups"}, {"frequency_cm-1": 297, "symmetry": "E (⊥ c)", "relative_intensity": 0, "raman_active": true, "kinetic_energy": "O 41%, C 41%", "motion": "bends C₁₆H₆O₈ groups"}, {"frequency_cm-1": 316, "symmetry": "A2 (∥ c)", "relative_intensity": 0, "raman_active": false, "kinetic_energy": "O 53%, V 36%"}, {"frequency_cm-1": 320, "symmetry": "E (⊥ c)", "relative_intensity": 0, "raman_active": true, "kinetic_energy": "O 79%"}, {"frequency_cm-1": 344, "symmetry": "B2", "relative_intensity": null, "raman_active": true, "kinetic_energy": "O 59%, C 37%"}, {"frequency_cm-1": 356, "symmetry": "A1", "relative_intensity": null, "raman_active": true, "kinetic_energy": "C 65%, O 27%", "motion": "bends C₁₆H₆O₈ groups"}, {"frequency_cm-1": 364, "symmetry": "E (⊥ c)", "relative_intensity": 1, "raman_active": true, "kinetic_energy": "V 52%, O 31%, C 15%"}, {"frequency_cm-1": 370, "symmetry": "A2 (∥ c)", "relative_intensity": 0, "raman_active": false, "kinetic_energy": "O 73%, V 21%"}, {"frequency_cm-1": 372, "symmetry": "B2", "relative_intensity": null, "raman_active": true, "kinetic_energy": "C 35%, O 33%, V 28%"}, {"frequency_cm-1": 384, "symmetry": "B1", "relative_intensity": null, "raman_active": true, "kinetic_energy": "O 49%, V 46%"}, {"frequency_cm-1": 392, "symmetry": "E (⊥ c)", "relative_intensity": 0, "raman_active": true, "kinetic_energy": "C 48%, O 30%", "motion": "bends C₁₆H₆O₈ groups"}, {"frequency_cm-1": 421, "symmetry": "E (⊥ c)", "relative_intensity": 0, "raman_active": true, "kinetic_energy": "O 52%, C 40%", "motion": "bends C₁₆H₆O₈ groups"}, {"frequency_cm-1": 458, "symmetry": "B1", "relative_intensity": null, "raman_active": true, "kinetic_energy": "C 49%, O 41%", "motion": "bends C₁₆H₆O₈ groups"}, {"frequency_cm-1": 465, "symmetry": "A2 (∥ c)", "relative_intensity": 0, "raman_active": false, "kinetic_energy": "C 60%, O 29%", "motion": "bends C₁₆H₆O₈ groups"}, {"frequency_cm-1": 471, "symmetry": "B2", "relative_intensity": null, "raman_active": true, "kinetic_energy": "C 50%, O 35%", "motion": "bends C₁₆H₆O₈ groups"}, {"frequency_cm-1": 474, "symmetry": "A1", "relative_intensity": null, "raman_active": true, "kinetic_energy": "C 65%, O 26%", "motion": "bends C₁₆H₆O₈ groups"}, {"frequency_cm-1": 483, "symmetry": "E (⊥ c)", "relative_intensity": 0, "raman_active": true, "kinetic_energy": "C 52%, O 41%", "motion": "bends C₁₆H₆O₈ groups"}, {"frequency_cm-1": 494, "symmetry": "B2", "relative_intensity": null, "raman_active": true, "kinetic_energy": "O 59%, C 37%", "motion": "bends C₁₆H₆O₈ groups"}, {"frequency_cm-1": 494, "symmetry": "B1", "relative_intensity": null, "raman_active": true, "kinetic_energy": "O 38%, C 34%, V 24%", "motion": "bends C₁₆H₆O₈ groups"}, {"frequency_cm-1": 496, "symmetry": "E (⊥ c)", "relative_intensity": 2, "raman_active": true, "kinetic_energy": "O 52%, C 36%", "motion": "bends C₁₆H₆O₈ groups"}, {"frequency_cm-1": 505, "symmetry": "A2 (∥ c)", "relative_intensity": 0, "raman_active": false, "kinetic_energy": "O 55%, C 28%", "motion": "bends C₁₆H₆O₈ groups"}, {"frequency_cm-1": 518, "symmetry": "A1", "relative_intensity": null, "raman_active": true, "kinetic_energy": "O 71%, C 27%", "motion": "bends C₁₆H₆O₈ groups"}, {"frequency_cm-1": 522, "symmetry": "E (⊥ c)", "relative_intensity": 0, "raman_active": true, "kinetic_energy": "C 64%, O 20%", "motion": "bends C₁₆H₆O₈ groups"}, {"frequency_cm-1": 531, "symmetry": "A1", "relative_intensity": null, "raman_active": true, "kinetic_energy": "O 56%, V 40%"}, {"frequency_cm-1": 546, "symmetry": "E (⊥ c)", "relative_intensity": 2, "raman_active": true, "kinetic_energy": "O 46%, V 39%", "motion": "stretches V–O"}, {"frequency_cm-1": 549, "symmetry": "B1", "relative_intensity": null, "raman_active": true, "kinetic_energy": "V 53%, O 41%", "motion": "stretches V–O"}, {"frequency_cm-1": 584, "symmetry": "E (⊥ c)", "relative_intensity": 0, "raman_active": true, "kinetic_energy": "C 61%, O 29%", "motion": "bends C₁₆H₆O₈ groups"}, {"frequency_cm-1": 601, "symmetry": "A2 (∥ c)", "relative_intensity": 0, "raman_active": false, "kinetic_energy": "O 62%, C 34%", "motion": "bends C₁₆H₆O₈ groups"}, {"frequency_cm-1": 606, "symmetry": "B1", "relative_intensity": null, "raman_active": true, "kinetic_energy": "O 61%, C 35%", "motion": "bends C₁₆H₆O₈ groups"}, {"frequency_cm-1": 609, "symmetry": "B2", "relative_intensity": null, "raman_active": true, "kinetic_energy": "O 59%, C 36%", "motion": "bends C₁₆H₆O₈ groups"}, {"frequency_cm-1": 617, "symmetry": "E (⊥ c)", "relative_intensity": 0, "raman_active": true, "kinetic_energy": "O 50%, C 41%", "motion": "bends C₁₆H₆O₈ groups"}, {"frequency_cm-1": 618, "symmetry": "A1", "relative_intensity": null, "raman_active": true, "kinetic_energy": "O 56%, C 38%", "motion": "bends C₁₆H₆O₈ groups"}, {"frequency_cm-1": 660, "symmetry": "E (⊥ c)", "relative_intensity": 0, "raman_active": true, "kinetic_energy": "C 49%, O 42%", "motion": "bends C₁₆H₆O₈ groups"}, {"frequency_cm-1": 667, "symmetry": "A2 (∥ c)", "relative_intensity": 0, "raman_active": false, "kinetic_energy": "C 80%, O 18%", "motion": "bends C₁₆H₆O₈ groups"}, {"frequency_cm-1": 672, "symmetry": "B1", "relative_intensity": null, "raman_active": true, "kinetic_energy": "C 81%, O 17%", "motion": "bends C₁₆H₆O₈ groups"}, {"frequency_cm-1": 684, "symmetry": "E (⊥ c)", "relative_intensity": 1, "raman_active": true, "kinetic_energy": "O 50%, C 41%", "motion": "bends C₁₆H₆O₈ groups"}, {"frequency_cm-1": 703, "symmetry": "E (⊥ c)", "relative_intensity": 0, "raman_active": true, "kinetic_energy": "C 56%, O 29%", "motion": "bends C₁₆H₆O₈ groups"}, {"frequency_cm-1": 710, "symmetry": "E (⊥ c)", "relative_intensity": 0, "raman_active": true, "kinetic_energy": "C 56%, H 38%", "motion": "bends C₁₆H₆O₈ groups"}, {"frequency_cm-1": 715, "symmetry": "E (⊥ c)", "relative_intensity": 0, "raman_active": true, "kinetic_energy": "C 54%, O 24%, H 21%", "motion": "bends C₁₆H₆O₈ groups"}, {"frequency_cm-1": 724, "symmetry": "B2", "relative_intensity": null, "raman_active": true, "kinetic_energy": "O 91%", "motion": "stretches V–O"}, {"frequency_cm-1": 736, "symmetry": "E (⊥ c)", "relative_intensity": 0, "raman_active": true, "kinetic_energy": "O 59%, C 34%", "motion": "bends C₁₆H₆O₈ groups"}, {"frequency_cm-1": 772, "symmetry": "B2", "relative_intensity": null, "raman_active": true, "kinetic_energy": "C 52%, O 47%", "motion": "bends C₁₆H₆O₈ groups"}, {"frequency_cm-1": 774, "symmetry": "E (⊥ c)", "relative_intensity": 0, "raman_active": true, "kinetic_energy": "C 77%", "motion": "bends C₁₆H₆O₈ groups"}, {"frequency_cm-1": 777, "symmetry": "E (⊥ c)", "relative_intensity": 0, "raman_active": true, "kinetic_energy": "C 73%", "motion": "bends C₁₆H₆O₈ groups"}, {"frequency_cm-1": 781, "symmetry": "A1", "relative_intensity": null, "raman_active": true, "kinetic_energy": "C 50%, O 49%", "motion": "bends C₁₆H₆O₈ groups"}, {"frequency_cm-1": 796, "symmetry": "A2 (∥ c)", "relative_intensity": 0, "raman_active": false, "kinetic_energy": "C 82%", "motion": "bends C₁₆H₆O₈ groups"}, {"frequency_cm-1": 799, "symmetry": "B1", "relative_intensity": null, "raman_active": true, "kinetic_energy": "C 82%", "motion": "bends C₁₆H₆O₈ groups"}, {"frequency_cm-1": 801, "symmetry": "B2", "relative_intensity": null, "raman_active": true, "kinetic_energy": "C 75%, O 20%", "motion": "bends C₁₆H₆O₈ groups"}, {"frequency_cm-1": 802, "symmetry": "A1", "relative_intensity": null, "raman_active": true, "kinetic_energy": "C 75%, O 21%", "motion": "bends C₁₆H₆O₈ groups"}, {"frequency_cm-1": 821, "symmetry": "A2 (∥ c)", "relative_intensity": 0, "raman_active": false, "kinetic_energy": "O 52%, C 47%"}, {"frequency_cm-1": 830, "symmetry": "B1", "relative_intensity": null, "raman_active": true, "kinetic_energy": "O 53%, C 44%", "motion": "bends C₁₆H₆O₈ groups"}, {"frequency_cm-1": 926, "symmetry": "E (⊥ c)", "relative_intensity": 0, "raman_active": true, "kinetic_energy": "H 59%, C 40%", "motion": "bends C₁₆H₆O₈ groups"}, {"frequency_cm-1": 935, "symmetry": "E (⊥ c)", "relative_intensity": 0, "raman_active": true, "kinetic_energy": "H 52%, C 46%", "motion": "bends C₁₆H₆O₈ groups"}, {"frequency_cm-1": 943, "symmetry": "E (⊥ c)", "relative_intensity": 0, "raman_active": true, "kinetic_energy": "H 63%, C 36%", "motion": "bends C₁₆H₆O₈ groups"}, {"frequency_cm-1": 949, "symmetry": "E (⊥ c)", "relative_intensity": 0, "raman_active": true, "kinetic_energy": "C 44%, H 43%", "motion": "bends C₁₆H₆O₈ groups"}, {"frequency_cm-1": 957, "symmetry": "B2", "relative_intensity": null, "raman_active": true, "kinetic_energy": "H 62%, C 35%", "motion": "bends C₁₆H₆O₈ groups"}, {"frequency_cm-1": 957, "symmetry": "A1", "relative_intensity": null, "raman_active": true, "kinetic_energy": "H 63%, C 35%", "motion": "bends C₁₆H₆O₈ groups"}, {"frequency_cm-1": 958, "symmetry": "A2 (∥ c)", "relative_intensity": 0, "raman_active": false, "kinetic_energy": "H 68%, C 31%", "motion": "bends C₁₆H₆O₈ groups"}, {"frequency_cm-1": 958, "symmetry": "B1", "relative_intensity": null, "raman_active": true, "kinetic_energy": "H 69%, C 31%", "motion": "bends C₁₆H₆O₈ groups"}, {"frequency_cm-1": 966, "symmetry": "E (⊥ c)", "relative_intensity": 0, "raman_active": true, "kinetic_energy": "C 56%, O 36%", "motion": "stretches C–C"}, {"frequency_cm-1": 968, "symmetry": "E (⊥ c)", "relative_intensity": 0, "raman_active": true, "kinetic_energy": "C 52%, O 24%, H 24%"}, {"frequency_cm-1": 978, "symmetry": "B2", "relative_intensity": null, "raman_active": true, "kinetic_energy": "C 72%, O 15%", "motion": "stretches C–C"}, {"frequency_cm-1": 979, "symmetry": "A1", "relative_intensity": null, "raman_active": true, "kinetic_energy": "C 73%, O 15%", "motion": "stretches C–C"}, {"frequency_cm-1": 1012, "symmetry": "A2 (∥ c)", "relative_intensity": 0, "raman_active": false, "kinetic_energy": "C 91%", "motion": "stretches C–C"}, {"frequency_cm-1": 1013, "symmetry": "B1", "relative_intensity": null, "raman_active": true, "kinetic_energy": "C 91%", "motion": "stretches C–C"}, {"frequency_cm-1": 1022, "symmetry": "B2", "relative_intensity": null, "raman_active": true, "kinetic_energy": "C 90%", "motion": "stretches C–C"}, {"frequency_cm-1": 1022, "symmetry": "A1", "relative_intensity": null, "raman_active": true, "kinetic_energy": "C 90%", "motion": "stretches C–C"}, {"frequency_cm-1": 1119, "symmetry": "B1", "relative_intensity": null, "raman_active": true, "kinetic_energy": "H 62%, C 38%", "motion": "bends C₁₆H₆O₈ groups"}, {"frequency_cm-1": 1119, "symmetry": "A2 (∥ c)", "relative_intensity": 0, "raman_active": false, "kinetic_energy": "H 62%, C 38%", "motion": "bends C₁₆H₆O₈ groups"}, {"frequency_cm-1": 1133, "symmetry": "E (⊥ c)", "relative_intensity": 0, "raman_active": true, "kinetic_energy": "H 67%, C 25%", "motion": "bends C₁₆H₆O₈ groups"}, {"frequency_cm-1": 1142, "symmetry": "E (⊥ c)", "relative_intensity": 0, "raman_active": true, "kinetic_energy": "H 63%, C 28%", "motion": "bends C₁₆H₆O₈ groups"}, {"frequency_cm-1": 1186, "symmetry": "B2", "relative_intensity": null, "raman_active": true, "kinetic_energy": "H 56%, C 33%", "motion": "bends C₁₆H₆O₈ groups"}, {"frequency_cm-1": 1186, "symmetry": "A1", "relative_intensity": null, "raman_active": true, "kinetic_energy": "H 56%, C 33%", "motion": "bends C₁₆H₆O₈ groups"}, {"frequency_cm-1": 1215, "symmetry": "B1", "relative_intensity": null, "raman_active": true, "kinetic_energy": "C 69%, O 25%", "motion": "stretches C–C"}, {"frequency_cm-1": 1216, "symmetry": "A2 (∥ c)", "relative_intensity": 0, "raman_active": false, "kinetic_energy": "C 69%, O 25%", "motion": "stretches C–C"}, {"frequency_cm-1": 1279, "symmetry": "E (⊥ c)", "relative_intensity": 0, "raman_active": true, "kinetic_energy": "H 79%, C 21%", "motion": "bends C₁₆H₆O₈ groups"}, {"frequency_cm-1": 1288, "symmetry": "E (⊥ c)", "relative_intensity": 0, "raman_active": true, "kinetic_energy": "H 78%, C 22%", "motion": "bends C₁₆H₆O₈ groups"}, {"frequency_cm-1": 1328, "symmetry": "B2", "relative_intensity": null, "raman_active": true, "kinetic_energy": "C 69%, O 17%", "motion": "stretches C–C"}, {"frequency_cm-1": 1332, "symmetry": "A1", "relative_intensity": null, "raman_active": true, "kinetic_energy": "C 71%, O 15%", "motion": "stretches C–C"}, {"frequency_cm-1": 1365, "symmetry": "E (⊥ c)", "relative_intensity": 7, "raman_active": true, "kinetic_energy": "C 73%"}, {"frequency_cm-1": 1379, "symmetry": "E (⊥ c)", "relative_intensity": 0, "raman_active": true, "kinetic_energy": "C 94%", "motion": "stretches C–C antisymmetrically"}, {"frequency_cm-1": 1394, "symmetry": "E (⊥ c)", "relative_intensity": 3, "raman_active": true, "kinetic_energy": "C 70%, O 27%", "motion": "stretches C–O symmetrically"}, {"frequency_cm-1": 1399, "symmetry": "E (⊥ c)", "relative_intensity": 7, "raman_active": true, "kinetic_energy": "C 75%, O 23%", "motion": "stretches C–O symmetrically"}, {"frequency_cm-1": 1401, "symmetry": "A2 (∥ c)", "relative_intensity": 0, "raman_active": false, "kinetic_energy": "C 67%, O 23%", "motion": "stretches C–O"}, {"frequency_cm-1": 1405, "symmetry": "B1", "relative_intensity": null, "raman_active": true, "kinetic_energy": "C 67%, O 22%", "motion": "stretches C–O"}, {"frequency_cm-1": 1432, "symmetry": "E (⊥ c)", "relative_intensity": 0, "raman_active": true, "kinetic_energy": "C 84%", "motion": "stretches C–C"}, {"frequency_cm-1": 1453, "symmetry": "B2", "relative_intensity": null, "raman_active": true, "kinetic_energy": "C 79%, O 20%", "motion": "stretches C–O symmetrically"}, {"frequency_cm-1": 1457, "symmetry": "A1", "relative_intensity": null, "raman_active": true, "kinetic_energy": "C 78%, O 20%", "motion": "stretches C–O"}, {"frequency_cm-1": 1471, "symmetry": "A2 (∥ c)", "relative_intensity": 1, "raman_active": false, "kinetic_energy": "C 79%", "motion": "stretches C–C"}, {"frequency_cm-1": 1473, "symmetry": "B1", "relative_intensity": null, "raman_active": true, "kinetic_energy": "C 81%", "motion": "stretches C–C"}, {"frequency_cm-1": 1478, "symmetry": "E (⊥ c)", "relative_intensity": 0, "raman_active": true, "kinetic_energy": "C 81%, H 16%", "motion": "stretches C–C"}, {"frequency_cm-1": 1491, "symmetry": "B2", "relative_intensity": null, "raman_active": true, "kinetic_energy": "C 83%", "motion": "stretches C–C"}, {"frequency_cm-1": 1493, "symmetry": "A1", "relative_intensity": null, "raman_active": true, "kinetic_energy": "C 81%", "motion": "stretches C–C"}, {"frequency_cm-1": 1510, "symmetry": "A2 (∥ c)", "relative_intensity": 6, "raman_active": false, "kinetic_energy": "C 75%, O 22%", "motion": "stretches C–O antisymmetrically"}, {"frequency_cm-1": 1536, "symmetry": "B1", "relative_intensity": null, "raman_active": true, "kinetic_energy": "C 73%, O 25%", "motion": "stretches C–O antisymmetrically"}, {"frequency_cm-1": 1537, "symmetry": "E (⊥ c)", "relative_intensity": 0, "raman_active": true, "kinetic_energy": "C 74%, O 24%", "motion": "stretches C–O antisymmetrically"}, {"frequency_cm-1": 1552, "symmetry": "A1", "relative_intensity": null, "raman_active": true, "kinetic_energy": "C 73%, O 25%", "motion": "stretches C–O antisymmetrically"}, {"frequency_cm-1": 1572, "symmetry": "E (⊥ c)", "relative_intensity": 0, "raman_active": true, "kinetic_energy": "C 71%, O 28%", "motion": "stretches C–O antisymmetrically"}, {"frequency_cm-1": 1603, "symmetry": "B2", "relative_intensity": null, "raman_active": true, "kinetic_energy": "C 73%, O 23%", "motion": "stretches C–O antisymmetrically"}, {"frequency_cm-1": 1621, "symmetry": "E (⊥ c)", "relative_intensity": 0, "raman_active": true, "kinetic_energy": "C 89%", "motion": "stretches C–C antisymmetrically"}, {"frequency_cm-1": 1630, "symmetry": "E (⊥ c)", "relative_intensity": 0, "raman_active": true, "kinetic_energy": "C 93%", "motion": "stretches C–C antisymmetrically"}, {"frequency_cm-1": 1633, "symmetry": "A1", "relative_intensity": null, "raman_active": true, "kinetic_energy": "C 91%", "motion": "stretches C–C antisymmetrically"}, {"frequency_cm-1": 1638, "symmetry": "A2 (∥ c)", "relative_intensity": 0, "raman_active": false, "kinetic_energy": "C 92%", "motion": "stretches C–C antisymmetrically"}, {"frequency_cm-1": 1639, "symmetry": "B1", "relative_intensity": null, "raman_active": true, "kinetic_energy": "C 92%", "motion": "stretches C–C antisymmetrically"}, {"frequency_cm-1": 1640, "symmetry": "B2", "relative_intensity": null, "raman_active": true, "kinetic_energy": "C 88%", "motion": "stretches C–C antisymmetrically"}, {"frequency_cm-1": 3186, "symmetry": "A2 (∥ c)", "relative_intensity": 0, "raman_active": false, "kinetic_energy": "H 92%", "motion": "stretches C–H"}, {"frequency_cm-1": 3186, "symmetry": "B1", "relative_intensity": null, "raman_active": true, "kinetic_energy": "H 92%", "motion": "stretches C–H"}, {"frequency_cm-1": 3186, "symmetry": "E (⊥ c)", "relative_intensity": 0, "raman_active": true, "kinetic_energy": "H 92%", "motion": "stretches C–H"}, {"frequency_cm-1": 3194, "symmetry": "A1", "relative_intensity": null, "raman_active": true, "kinetic_energy": "H 92%", "motion": "stretches C–H"}, {"frequency_cm-1": 3194, "symmetry": "B2", "relative_intensity": null, "raman_active": true, "kinetic_energy": "H 92%", "motion": "stretches C–H"}, {"frequency_cm-1": 3194, "symmetry": "E (⊥ c)", "relative_intensity": 0, "raman_active": true, "kinetic_energy": "H 92%", "motion": "stretches C–H"}, {"frequency_cm-1": 3206, "symmetry": "A2 (∥ c)", "relative_intensity": 0, "raman_active": false, "kinetic_energy": "H 92%", "motion": "stretches C–H"}, {"frequency_cm-1": 3206, "symmetry": "B1", "relative_intensity": null, "raman_active": true, "kinetic_energy": "H 92%", "motion": "stretches C–H"}, {"frequency_cm-1": 3209, "symmetry": "A1", "relative_intensity": null, "raman_active": true, "kinetic_energy": "H 92%", "motion": "stretches C–H"}, {"frequency_cm-1": 3209, "symmetry": "B2", "relative_intensity": null, "raman_active": true, "kinetic_energy": "H 92%", "motion": "stretches C–H"}]}}, "ground_state": {"method": "r²SCAN+rVV10", "program": "dft", "energy_above_hull_meV_per_atom": 181, "magnetic_order": "ferromagnetic", "kind_of_order_is_decided_in_this_method": false}, "notes_on_the_results": {"notes": ["For one entry of the Born tensor of the site O1, r²SCAN+U+rVV10, on its own structure, gives −13.57 e and HSE06 gives −9.88 e. So large a difference is rare in our runs, and either calculation's Born charges may be far off, as may any figure that rests on them.", "In r²SCAN+rVV10 the gap is under 0.3 eV, so the crystal was relaxed again in r²SCAN+U+rVV10, with a U of 1 eV on V. These results are for that crystal, and the structure that is given is the one from which it began. The new cell is 0.2% larger, and its gap on the k-mesh is 0.72 eV. In our tests HSE06's electronic permittivity was 5% below the measured one in MnO, and 7 to 25% below PBEsol+U's in four oxides.", "The mode at 819i cm⁻¹ would give the strongest line if its frequency were real. No line or strength counts as a value, since the structure is unstable.", "The Born charges, as means over directions and each element's atoms, are 8.02 for V, 0.13 for H, 0.33 for C and −2.21 for O. A line's dipole needn't follow from the mean Born charges, since their principal values run from 3.23 to 16.49 for V, from −0.76 to 3.38 for C and from −14.54 to −0.36 for O.", "An imaginary frequency means that in r²SCAN+U+rVV10 the crystal would distort along that vibration. Moving the atoms along the vibration at 819i cm⁻¹ would lower the space group to I4_1.", "The remaining notes are on the crystal's structure and ground state.", "The magnetic order is undecided, since the lowest states are too close to rank with confidence."]}, "run_times": {"this_property": ["r²SCAN+U+rVV10 single point, 3 runs (68 atoms, spin-polarised): from 29 s (2×2×2 k-mesh) to 48 s (32 k-points) on 16 vCPUs (Intel Xeon), summing to 1.8 min.", "r²SCAN+U+rVV10 search for the lowest filling of the orbitals (68 atoms, 3 k-points, spin-polarised, light settings): 3.5 min on 16 vCPUs (Intel Xeon).", "r²SCAN+U+rVV10 relaxation (68 atoms, 3×3×3 k-mesh, spin-polarised, 5 steps): 54 s on 16 vCPUs (Intel Xeon).", "r²SCAN+U+rVV10 single point with band energies, 2 runs (68 atoms, 32 k-points, spin-polarised): 93 s (bands at 6 k-points) and 2.1 min (bands at 25 k-points) on 16 vCPUs (Intel Xeon).", "r²SCAN+U+rVV10 finite-difference Γ-point phonons with their ground state (68 atoms, 32 k-points, spin-polarised): 2.1 h on 16 vCPUs (Intel Xeon).", "r²SCAN+U+rVV10 single point with Berry-phase polarisation, 52 runs (68 atoms, 4×4×4 k-mesh, spin-polarised): 2.4 to 19 min each on 16 vCPUs (Intel Xeon), summing to 5.2 h.", "HSE06 single point (68 atoms, 2×2×2 k-mesh, spin-polarised): 36 min on 16 vCPUs (Intel Xeon).", "HSE06 DFPT permittivity and Born charges with their ground state (68 atoms, 2×2×2 k-mesh, further k-points of its own for the field's response, spin-polarised): 16 min on 32 vCPUs (Intel Xeon).", "Together these used 137 vCPU-hours."]}}